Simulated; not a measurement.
{"film": "amorphous In–Ga–Zn oxide (In:Ga:Zn = 2:1:1)", "defect": "an oxygen vacancy", "method": "Plane-wave PAW DFT in VASP 6.6.1, with the potentials In_d, Ga_d_GW, Zn, O and H, at 450 eV, in a periodic amorphous cell of about 72 metal atoms, made self-consistent at the one k-point (¼, ¼, ¼). Each run begins with a rough one in PBEsol, which in a charged cell gives a BRMIX warning, as it starts from neutral atoms. Every run is a single point at a structure that r²SCAN relaxed in our DFT code, in a cell that a learned potential had quenched. A defect's structure is a minimum from a search about one site. It needn't be the lowest there, nor its charge the stable one. The cell has one defect for about 100 O, and a uniform background cancels any charge. Its O are matched to the perfect film's by the least movement, which also names any vacant site, and a distance from the defect is from the nearest of that site and its H. The O K edge is the absorption of X-rays by one O's 1s electron, in the dipole approximation, as the mean of three polarisations. The cell is made self-consistent, without spin, with a whole 1s electron or half of one taken from that O and from the cell, in the meta-GGA r²SCAN or LAK. With that density held, the empty levels are found at four special k-points. A line's energy is its level, plus the cost in total energy of the whole hole in the same functional, plus one constant for each method, which puts crystalline ZnO's highest peak at 537.6 eV, the median of seven published spectra, which span 1.1 eV. Lines are Gaussians, 1 eV wide at half height, and there are no vibrations or excitations of a second electron. Everything is for 528 to 548 eV. The edge is where the cross-section first reaches 0.25 Mb, the mean energy is weighted by it, and a peak is a maximum that stands out by 3% of the highest. An initial-state shift is the depth of r²SCAN's 1s level with no hole, less the mean in the perfect cell. For that, the levels of the half of the atoms that lie furthest from the defect are aligned with the perfect cell's. The O is the hydroxyl's, or at a vacancy the one within 4 Å whose level the vacancy changes most, up or down. It's compared with the O at the same site of the perfect film. A film's spectrum would be the mean over all its O. In, Ga and Zn count as bonded to O within 2.65, 2.35 and 2.5 Å, and to H within 2.45, 2.2 and 2.25, and H to O within 1.3.", "film's_making": "The film is modelled by 8 cubic, periodic and stoichiometric cells of 171 atoms, with no surface and no hydrogen of their own. A learned potential cooled each from a melt, at 10 K/ps from 1,900 to 700 K, at no pressure. r²SCAN relaxed the cells to zero pressure, though a cube keeps a shear stress of about 1 GPa, and aged them: it put a vacancy (neutral, and +2) or a proton at each O, or a hydride beside each metal atom, relaxed, undid that and relaxed again, and kept any form that was over 0.04 eV lower with no O–O or metal–metal bond. A wider search can still find lower ones. A sputtered or ALD film isn't made so, and its structure may differ.", "known_errors": "At three sites in r²SCAN with a whole hole, a 3×3×3 mesh in place of the four k-points changed the cross-section by 1% on average, and moved the edge and peaks by at most 0.1 eV, though a faint peak can come or go. No larger cell was tried, and no second code has repeated a spectrum.", "lab_check": "Six measured peaks of crystalline β-Ga₂O₃, In₂O₃ and Mg(OH)₂ were compared with our nearest ones. On the scale that we had fixed beforehand, from the highest peaks of ZnO and MgO, r²SCAN's with a whole hole were 1.0 eV off on average, or 30% of the peaks' spacing, which misses our bar of 15%. That matched different peaks of MgO, so after seeing the spectra we set the scale here on ZnO alone. On it the miss is 0.5 eV (15%) with a whole hole in either functional, which is no fresh test. Half a hole does as well on the oxides, but gives no separate first peak in the hydroxide. The heights weren't checked, and we found no measured spectrum of a film like these or of a defect.", "series": "O K edges: oxygen vacancies in amorphous In–Ga–Zn oxide (In:Ga:Zn = 2:1:1)", "cell": {"name": "cell 5, site 77", "atoms_with_no_defect": "In36 Ga18 Zn18 O99", "side_Å": 13.19, "film's_density_g/cm³": 6.1}, "charge": "0", "metals_about_the_vacant_site_in_the_perfect_film": "In2Zn2", "atoms_within_4_Å_of_the_defect_or_described_below,_by_their_numbers_in_this_cell,_xyz_in_Å": "the vacant site: 0.00 0.00 0.00; Zn 68: 0.71 -1.18 0.80; In 13: -1.82 -0.46 -0.39; In 24: -0.10 1.41 1.69; Zn 60: 0.47 0.79 -2.25; O 93: -1.42 0.66 -2.19; O 151: 1.66 0.22 2.28; O 143: -1.14 2.59 0.22; O 124: 1.55 -2.49 -0.26; O 119: 1.47 2.23 -1.64; O 158: -1.64 0.29 2.70; O 96: 0.09 -2.05 2.53; O 130: -2.34 -2.32 0.52; O 74: 1.58 2.88 1.01; O 111: 1.68 -0.46 -3.00; O 83: -3.34 1.00 0.10; O 84: 3.47 -0.28 -0.28; In 25: 3.05 1.73 -0.15; Zn 57: -1.91 -1.79 2.42; In 10: -2.64 2.41 -1.40; In 3: 0.34 3.83 -0.71; In 5: 3.01 -1.90 -1.68; Ga 48: 1.14 -0.96 3.66", "O": "atom 93", "is": "the most changed O within 4 Å", "neighbours_(and_how_many_O_each_metal_has)": "Zn at 1.89 Å (3 O), Zn at 1.99 Å (4 O), In at 2.16 Å (4 O), In at 2.28 Å (6 O)", "from_the_defect_Å": 2.69, "in_the_perfect_film": "Zn at 1.95 Å (4 O), Zn at 1.97 Å (4 O), In at 2.13 Å (6 O), In at 2.21 Å (6 O)", "moved_from_there_Å": 0.09, "initial-state_shift_in_r²SCAN_eV": 0.76, "of_which_the_change_from_the_perfect_film_eV": 0.48, "absorption_in_the_perfect_film": {"cross-section_in_Mb_at_every_0.5_eV_from_528_eV": {"r²SCAN, whole hole": "0.00 0.00 0.00 0.00 0.00 0.01 0.03 0.09 0.19 0.34 0.53 0.72 0.96 1.09 1.03 0.86 0.74 0.73 0.79 0.86 0.91 0.91 0.84 0.73 0.63 0.58 0.53 0.50 0.46 0.37 0.28 0.24 0.23 0.22 0.20 0.22 0.26 0.30 0.31 0.31 0.30", "r²SCAN, half a hole": "0.00 0.00 0.00 0.00 0.01 0.03 0.08 0.15 0.24 0.35 0.47 0.68 0.92 1.03 1.01 0.90 0.83 0.85 0.87 0.95 1.08 1.15 1.10 0.97 0.87 0.79 0.75 0.72 0.61 0.45 0.36 0.33 0.29 0.25 0.25 0.28 0.32 0.34 0.35 0.33 0.30", "LAK, whole hole": "0.00 0.00 0.00 0.00 0.00 0.01 0.04 0.10 0.20 0.35 0.52 0.71 0.98 1.09 0.99 0.82 0.72 0.72 0.77 0.82 0.88 0.86 0.80 0.70 0.61 0.56 0.51 0.48 0.44 0.36 0.27 0.23 0.23 0.22 0.20 0.21 0.26 0.29 0.30 0.30 0.28"}, "peaks_in_eV_(and_Mb)": {"r²SCAN, whole hole": "534.5 (1.10), 538.2 (0.92)", "r²SCAN, half a hole": "534.7 (1.04), 538.5 (1.15), 546.9 (0.35)", "LAK, whole hole": "534.4 (1.09), 538.1 (0.88)"}, "edge_eV": {"r²SCAN, whole hole": 532.23, "r²SCAN, half a hole": 532.07, "LAK, whole hole": 532.2}, "mean_energy_eV": {"r²SCAN, whole hole": 538.33, "r²SCAN, half a hole": 538.62, "LAK, whole hole": 538.29}}, "absorption_with_the_defect": {"cross-section_in_Mb_at_every_0.5_eV_from_528_eV": {"r²SCAN, whole hole": "0.00 0.00 0.00 0.00 0.00 0.01 0.07 0.24 0.42 0.51 0.55 0.62 0.84 0.98 0.97 0.90 0.79 0.73 0.73 0.75 0.76 0.80 0.80 0.70 0.59 0.52 0.47 0.45 0.47 0.42 0.30 0.25 0.25 0.24 0.22 0.21 0.24 0.28 0.32 0.34 0.32", "r²SCAN, half a hole": "0.00 0.00 0.00 0.00 0.01 0.06 0.19 0.36 0.46 0.50 0.51 0.66 0.89 1.02 1.00 0.91 0.86 0.86 0.88 0.87 0.94 1.03 1.00 0.91 0.81 0.70 0.63 0.65 0.60 0.45 0.35 0.33 0.31 0.27 0.23 0.26 0.30 0.33 0.37 0.35 0.31", "LAK, whole hole": "0.00 0.00 0.00 0.00 0.00 0.01 0.09 0.27 0.43 0.51 0.54 0.63 0.83 0.92 0.93 0.88 0.76 0.69 0.69 0.70 0.73 0.77 0.77 0.68 0.57 0.51 0.45 0.43 0.45 0.40 0.30 0.25 0.25 0.24 0.22 0.21 0.24 0.28 0.31 0.33 0.31"}, "peaks_in_eV_(and_Mb)": {"r²SCAN, whole hole": "534.7 (0.98), 538.8 (0.81)", "r²SCAN, half a hole": "534.7 (1.03), 538.6 (1.03), 547.1 (0.37)", "LAK, whole hole": "535.0 (0.93), 538.7 (0.78)"}, "edge_eV": {"r²SCAN, whole hole": 531.53, "r²SCAN, half a hole": 531.17, "LAK, whole hole": 531.46}, "mean_energy_eV": {"r²SCAN, whole hole": 538.22, "r²SCAN, half a hole": 538.35, "LAK, whole hole": 538.19}}, "change_from_the_perfect_film_eV": {"edge": {"r²SCAN, whole hole": -0.7, "r²SCAN, half a hole": -0.9, "LAK, whole hole": -0.74}, "mean energy": {"r²SCAN, whole hole": -0.11, "r²SCAN, half a hole": -0.27, "LAK, whole hole": -0.1}}, "run_times": ["r²SCAN ground state, with core levels and field gradients, in VASP, 2 runs (170 to 171 atoms): 663 to 950 s each on 16 vCPUs (AMD EPYC, Intel Xeon).", "r²SCAN single point with a core hole, and its absorption at that density, in VASP, 2 runs (170 to 171 atoms): 2,194 to 3,057 s each on 16 vCPUs (AMD EPYC, Intel Xeon).", "r²SCAN single point with half a core hole, and its absorption at that density, in VASP, 2 runs (170 to 171 atoms): 2,945 to 3,056 s each on 16 vCPUs (AMD EPYC).", "LAK single point with a core hole, and its absorption at that density, in VASP, 2 runs (170 to 171 atoms): 2,390 to 2,414 s each on 16 vCPUs (Intel Xeon).", "LAK ground state, with core levels and field gradients, in VASP, 2 runs (170 to 171 atoms): 784 to 805 s each on 16 vCPUs (Intel Xeon)."]}